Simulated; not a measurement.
{"formula": "Ni14ZnAl", "space_group": "Amm2", "property": "magnetocrystalline anisotropy and orbital moments", "method": {"name": "r²SCAN with spin–orbit coupling, in the projected form, by second variation, summed by tetrahedra, without the spins' canting", "program": "dft", "known_error": "On 20 ferromagnetic metals in our tests, given their measured structures and orders, it had the measured easy direction for 16 and the anisotropy constant within a factor of two for 10, but another order can reverse its sign. r²SCAN has no unique form for spins that can tilt. On 60 random magnets with small cells, in the DFT code but with smearing, older PAW data and coarser k-meshes, the spin–orbit part in its multicollinear form, which we trust less, differed from the projected form's by a median of 21%, and had the other sign for 6."}, "notes": ["The anisotropy field is 2K/M, the magnetic hardness is √(K/μ₀M²), and the bound on the energy product is for a coercivity as large as that field.", "The anisotropy is for 0 K, and includes the dipolar energy. We haven't tested the orbital moments against measurements.", "An element's sites are numbered as they come in the structure.", "The remaining notes are on the crystal's structure and ground state.", "r²SCAN can give a metal moments that are too large, or that the real one lacks, and can choose the wrong order."], "structure": {"cell": {"a": 8.103, "b": 4.999, "c": 8.519}, "sites": [["Ni", "2a", 0, 0, 0.0001], ["Ni", "2a", 0, 0, 0.5], ["Ni", "4c", 0.2477, 0, 0.1675], ["Ni", "4c", 0.2486, 0, 0.6679], ["Ni", "4d", 0, 0.2499, 0.7493], ["Ni", "4e", 0.5, 0.2496, 0.087], ["Ni", "8f", 0.2475, 0.2492, 0.9184], ["Zn", "2b", 0.5, 0, 0.3383], ["Al", "2b", 0.5, 0, 0.8381]], "relaxed_in": "r²SCAN", "starting_structure": "a calculated one from the Alexandria database"}, "values": {"anisotropy_constant_MJ_per_m3": 0.18, "anisotropy_energy_meV_per_magnetic_atom": 0.017, "easy_axis": "c", "hard_axis": "a", "direction_is_clear_of_the_k_point_error": true, "anisotropy_field_T": 0.82, "magnetic_hardness_parameter": 0.85, "bound_on_the_energy_product_kJ_per_m3": 64, "spin_magnetisation_T": 0.57, "orbital_moments_μB": {"spins along c": {"Ni1": 0.057, "Ni2": 0.06, "Ni3": 0.055, "Ni4": 0.048, "Ni5": 0.05, "Ni6": 0.024, "Ni7": 0.04, "Al": -0.001}, "spins along b": {"Ni1": 0.058, "Ni2": 0.061, "Ni3": 0.052, "Ni4": 0.048, "Ni5": 0.045, "Ni6": 0.019, "Ni7": 0.036, "Al": -0.002}}}, "ground_state": {"method": "r²SCAN", "program": "dft", "energy_above_hull_meV_per_atom": 54, "magnetic_order": "ferromagnetic"}, "notes_on_the_results": {"notes": ["Spin–orbit coupling is added to the collinear state by second variation. In r²SCAN the spin moments within atomic spheres are Ni1 0.81, Ni2 0.82, Ni3 0.75, Ni4 0.71, Ni5 0.79, Ni6 0.39, Ni7 0.60 μB. The magnetic atoms are taken to be those of Ni1, Ni2, Ni3, Ni4, Ni5 and Ni7.", "The easiest direction is c. Spins along b cost 0.0166 meV per magnetic atom more, and along a, the hardest, 0.0486. The barrier between the first two is K = 0.185 MJ/m³, to within about 0.067 from the k-points and how they are summed.", "In meV per magnetic atom, the energy along b less that along c is made of +0.0182 from spin–orbit coupling in second variation with smearing, −0.0014 from removing the smearing and −0.0003 from the dipolar fields between the atoms (without a sample's shape). Half the change in each element's spin–orbit energy is Ni +0.0172, Zn +0.0006, Al +0.0000. That splits what two elements cause together equally between them, and would add up to the first part if second order were exact.", "Orbital moments are means over a site's atoms, projected on orthogonalised (Löwdin) atomic orbitals, in second variation, and positive where parallel to the atom's spin.", "The dipolar part is summed over the spin density of the run without spin–orbit coupling. It leaves out each atom's field on itself, taking an atom to be all the points that lie nearest to it. With touching spheres as the atoms, it would be −0.0002 meV per magnetic atom, in place of −0.0003.", "In its projected form, r²SCAN sees the spin density only along the direction that is being tested, so a tilt of the spins away from that direction has no exchange field. Symmetry lets the spins cant when they lie along some of these directions. The projected form leaves out the energy of that canting, which can exceed the whole anisotropy, and reverse its sign.", "The finest k-mesh has 6,912 points. The directions' energies are summed on it by tetrahedra, which have no smearing but converge more slowly with the k-mesh. The density, the spin and orbital moments and the elements' shares have a Gaussian smearing of 0.1 eV. The PAW data and the cutoff, of 528 eV, are the defaults of the DFT code."]}, "run_times": {"this_property": ["r²SCAN single point (16 atoms, 256 k-points, spin-polarised): 90 s on 8 vCPUs (Intel Xeon).", "NumPy and SciPy, dipolar sum over the spin density: 10 s on 8 vCPUs (Intel Xeon).", "r²SCAN single point with force-theorem magnetic anisotropy, continued from the converged state, 2 runs (16 atoms, 256 k-points, spin-polarised): 18 min (2,048-point k-mesh for the non-self-consistent bands) and 41 min (6,912-point k-mesh for the non-self-consistent bands) on 8 vCPUs (Intel Xeon).", "Together these used 8.1 vCPU-hours."]}}